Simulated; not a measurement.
{"what": "The least recoil energy that knocks NH₂ off a surface, as in sputtering and in the ion step of plasma atomic layer etching", "surface": "bare TiN(100), then modified (added H: 4 in the cell, or 5.6 per nm²)", "kick": "It's given to the group NH₂, led by its N, along the outward normal. All its atoms get the same velocity, whereas a real collision usually hits one. Of a recoil of the N alone, only 87% would be the motion of the group as a whole, so its threshold could be quite different.", "series": "Other records change the material, its ending, the modifier, its coverage, the kicked atoms or the angle.", "method": "Born–Oppenheimer molecular dynamics in plane-wave PAW DFT, with r²SCAN in VASP, a cutoff of 400 eV and no dipole correction. It has a shifted 2×2 mesh, Gaussian smearing of 0.2 eV, whose free energy it follows, and the PAW files H, N and Ti_pv.", "search": "The kicked atoms are given one common velocity, and the rest start still, at 0 K. Velocity Verlet moves them on VASP's forces, with no thermostat and a time step that keeps each move under about 0.1 Å. As bonds stretch, the electrons are solved again from spin-polarised starts, and a lower state is taken. A trial near the threshold then goes back to about where that state became the lower. The energy that it still gains is added to the outward motion of the kicked atoms and their ligands. A trial ends once the leading atom has turned back, or has come clear, with whatever it carries, by 2.5 Å more than the covalent radii's sum and at least 4 Å, or by 0.8 Å less once it's over the whole slab and pulled by under 0.2 eV/Å. One that does neither in 1.6 ps or 700 steps, or that nears the slab's next image, counts as not leaving. One that is clear counts as leaving if it has energy to spare. That is its kinetic energy along the normal, less the binding that remains and the numerical drift of the total energy, of which a hot molecule, or one with atoms that weren't kicked, is charged only its rise's share. The binding comes from the slab and the fragment calculated apart, each neutral and as it stands. Kicks are tried until one that takes it off and one that doesn't lie within 6%. That assumes that a stronger kick never does less, which can fail where the atom runs into others or can take them with it. Where that seemed likely, a weaker kick was tried too.", "limits": "This is one site and one direction, and counts only the first flight. What leaves is taken to be neutral, and the electrons stay in their lowest state that was found. Their total spin is free to change, which a real flight may be too quick for, and would then cost more. There are no vibrations, which would spread the threshold, and no spin–orbit coupling, which would lower it for a heavy open-shell atom. It isn't the ion energy at which sputtering begins, since an ion passes on only part of its energy, and that has to be turned outwards.", "check_against_measurements": "Three thresholds in r²SCAN were checked against electron-beam damage. A threshold's largest part is the energy to free an atom, which was checked by 24 elements' cohesive energies, without zero-point or spin–orbit terms. In r²SCAN those are a mean of 0.36 eV (6%) off, and the differences between elements 0.51 eV (25%), of which 94% have the right sign. The three thresholds meet the marks that were set beforehand, and those differences miss theirs, of 20%. Neither check has a surface of this sort, so it's unchecked.", "slab": "Ti₃₂H₄N₃₂, over 71 Å². The slab was cut from the bulk crystal, with 4 atomic layers. The lowest 2 are held at the bulk's places. The modified layer is the lowest, in r²SCAN+rVV10 in our DFT code, of those that learned potentials proposed after 6,855 trial structures. A plasma leaves a layer that is less ordered, and often thicker. Its lattice is r²SCAN+rVV10's, from our DFT code. Its free atoms were relaxed in r²SCAN in VASP, to a largest force of 0.04 eV/Å.", "threshold_in_r²SCAN": {"eV": 3.93, "between_eV": [3.844, 4.055], "found": "where the spare energy vanishes, by interpolation", "the_N_leaves_just_above_it_as": "NH₂", "ratio_to_the_frozen_removal_energy": 0.97}, "the_kicked_atoms": {"about": "In r²SCAN, before the kick. Bonds are judged by distance, up to 1.25 times the covalent radii's sum, but none is counted between a compound's cations, and only one for an H on a non-metal. Bader's charges scatter by about 0.1 e between like atoms.", "kicked_mass_Da": 16.0, "depth_of_the_N_under_the_highest_atom_Å": 0.71, "bonds_to_the_rest_Å": {"N–Ti": [2.18, 2.19]}, "bonds_within_the_group_Å": {"N–H": [1.02, 1.02]}, "Bader_charges_e": {"the_kicked_N": -1.39, "the_whole_group": -0.61, "mean_of_the_atoms_that_hold_it": {"Ti": 1.77}}}, "frozen_removal_energy": {"about": "The energy to take the kicked atoms far away with every atom frozen, theirs and the slab's, as single points on the r²SCAN structure. The slab and the free atoms are each neutral, and each the lowest that a few starting spins led to. The other methods start from r²SCAN's electronic states, and only rVV10 has long-range dispersion. Nothing relaxes, so it's more than a desorption energy.", "eV": {"r²SCAN": 4.04, "r²SCAN+rVV10": 4.19, "PBEsol": 4.29, "RPBE": 3.51}, "the_methods": "agree that it costs energy", "spread_eV": 0.79, "spread_%_of_r²SCAN's": 19.4, "moments_in_r²SCAN_μB": {"free NH₂": 1, "the slab that is left": 0.12}}, "trials_in_r²SCAN": [{"kick_eV": 3.844, "outcome": "NH₂ comes clear, but would fall back", "after_fs": 103, "steps_calculated": 93, "highest_rise_of_the_group's_centre_Å": 2.65, "kinetic_energy_along_the_normal_eV": 0.09, "binding_that_remains_eV": 0.17, "spare_eV": -0.09, "gained_by_changes_of_spin_state_eV": 0.05, "drift_of_the_total_energy_%_of_the_kick": 0.2}, {"kick_eV": 4.055, "outcome": "NH₂ leaves", "after_fs": 71, "steps_calculated": 67, "highest_rise_of_the_group's_centre_Å": 2.51, "kinetic_energy_along_the_normal_eV": 0.31, "binding_that_remains_eV": 0.17, "spare_eV": 0.13, "gained_by_changes_of_spin_state_eV": 0.07, "drift_of_the_total_energy_%_of_the_kick": 0.2}, {"kick_eV": 5.963, "outcome": "NH₂ leaves", "after_fs": 40, "steps_calculated": 36, "highest_rise_of_the_group's_centre_Å": 2.52, "kinetic_energy_along_the_normal_eV": 2.21, "binding_that_remains_eV": 0.21, "spare_eV": 2.01, "gained_by_changes_of_spin_state_eV": 0.01, "drift_of_the_total_energy_%_of_the_kick": 0.0}], "the_slowest_flight_that_left": {"about": "In r²SCAN, after the kick of 4.055 eV. The rise, the kinetic energy and the pull are along the normal, for the centre of mass of the kicked atoms with any ligands that hung on them, less any that have broken away. Their moment is that within the PAW spheres, which hold only part of it.", "columns": ["fs", "rise_Å", "kinetic_energy_eV", "the_cell's_potential_energy_eV", "pull_back_eV_per_Å", "moment_μB"], "rows": [[8.0, 0.53, 3.15, 0.88, 2.62, 0.0], [16.95, 1.02, 1.87, 2.06, 2.46, 0.0], [30.45, 1.54, 0.82, 3.07, 1.59, 0.0], [48.45, 2.03, 0.46, 3.36, 0.49, 0.44], [70.95, 2.51, 0.31, 3.4, 0.16, 0.52]], "hardest_pull_eV_per_Å": 2.74, "at_a_rise_of_Å": 0.79, "as_NH₂_comes_clear": {"angle_from_the_normal_deg": 20, "kinetic_energy_of_its_sideways_motion_eV": 0.04, "kinetic_energy_of_its_rotation_and_vibration_eV": 0.02, "kinetic_energy_of_the_slab_eV": 0.3, "largest_move_of_an_atom_of_the_slab_Å": 0.41}}, "tests_of_the_method": {"The frozen removal energy in r²SCAN on a shifted 4×4 mesh": {"eV": 4.07, "difference_eV": 0.02, "difference_%": 0.5}}, "structure": {"about": "In Å, with atoms counted from 0.", "cell": [[8.449, 0.0, 0.0], [0.0, 8.449, 0.0], [0.0, 0.0, 22.6]], "symbols": ["Ti", "Ti", "Ti", "Ti", "Ti", "Ti", "Ti", "Ti", "N", "N", "N", "N", "N", "N", "N", "N", "Ti", "Ti", "Ti", "Ti", "Ti", "Ti", "Ti", "Ti", "N", "N", "N", "N", "N", "N", "N", "N", "Ti", "Ti", "Ti", "Ti", "Ti", "Ti", "Ti", "Ti", "N", "N", "N", "N", "N", "N", "N", "N", "Ti", "Ti", "Ti", "Ti", "Ti", "Ti", "Ti", "Ti", "N", "N", "N", "N", "N", "N", "N", "N", "H", "H", "H", "H"], "positions": [[2.112, 4.224, 2.0], [4.224, 6.336, 2.0], [2.112, 0.0, 2.0], [4.224, 2.112, 2.0], [6.336, 4.224, 2.0], [0.0, 6.336, 2.0], [6.336, 0.0, 2.0], [0.0, 2.112, 2.0], [4.224, 4.224, 2.0], [6.336, 6.336, 2.0], [4.224, 0.0, 2.0], [6.336, 2.112, 2.0], [0.0, 4.224, 2.0], [2.112, 6.336, 2.0], [0.0, 0.0, 2.0], [2.112, 2.112, 2.0], [4.224, 4.224, 4.112], [6.336, 6.336, 4.112], [4.224, 0.0, 4.112], [6.336, 2.112, 4.112], [0.0, 4.224, 4.112], [2.112, 6.336, 4.112], [0.0, 0.0, 4.112], [2.112, 2.112, 4.112], [6.336, 4.224, 4.112], [0.0, 6.336, 4.112], [6.336, 0.0, 4.112], [0.0, 2.112, 4.112], [2.112, 4.224, 4.112], [4.224, 6.336, 4.112], [2.112, 0.0, 4.112], [4.224, 2.112, 4.112], [6.32, 4.172, 6.289], [0.005, 6.337, 6.252], [6.308, 0.033, 6.268], [-0.006, 2.104, 6.277], [2.117, 4.181, 6.266], [4.227, 6.345, 6.281], [2.158, 0.05, 6.279], [4.222, 2.107, 6.234], [-0.006, 4.227, 6.255], [2.109, 6.343, 6.254], [0.004, -0.01, 6.247], [2.109, 2.115, 6.267], [4.219, 4.229, 6.244], [6.346, 6.335, 6.246], [4.232, -0.001, 6.284], [6.339, 2.104, 6.281], [-0.018, 4.239, 8.287], [2.103, 6.35, 8.27], [0.026, -0.037, 8.262], [1.972, 2.136, 8.445], [4.21, 4.363, 8.266], [6.368, 6.299, 8.258], [4.272, -0.079, 8.399], [6.381, 2.075, 8.401], [2.113, 4.246, 8.392], [4.231, 6.373, 8.451], [2.14, 0.025, 8.43], [5.034, 1.288, 9.925], [6.29, 4.184, 8.464], [0.012, 6.322, 8.417], [6.417, -0.084, 8.32], [-0.038, 2.106, 8.44], [4.037, 2.333, 8.129], [4.299, 1.83, 10.386], [2.443, 2.246, 10.16], [5.558, 0.778, 10.639]], "held_atoms": [0, 1, 2, 3, 4, 5, 6, 7, 8, 9, 10, 11, 12, 13, 14, 15, 16, 17, 18, 19, 20, 21, 22, 23, 24, 25, 26, 27, 28, 29, 30, 31], "kicked_atoms": [59, 65, 67], "direction_of_the_kick": [0, 0, 1], "moves_of_over_0.2_Å_by_the_end_of_the_trial_at_4.055_eV": {"N 59": [0.29, -0.28, 2.51], "N 62": [-0.09, 0.09, 0.24], "H 64": [0.29, -0.24, 0.16], "H 65": [0.11, -0.44, 2.31], "H 66": [0.0, -0.21, 0.05], "H 67": [0.28, 0.2, 2.68]}}, "run_times": ["r²SCAN relaxation in VASP (68 atoms): 1,403 s on 32 vCPUs (AMD EPYC).", "single point in VASP (r²SCAN), 7 runs (65 to 68 atoms): 222 to 684 s each on 32 vCPUs (AMD EPYC, Intel Xeon).", "single points of a free atom or molecule in VASP, in several spin states (r²SCAN), 4 runs (3 atoms): 36 to 39 s each on 16 vCPUs (AMD EPYC, Intel Xeon).", "a leg of a r²SCAN trajectory in VASP, 10 runs (68 atoms): 906 to 9,462 s each on 32 vCPUs (AMD EPYC).", "single points in VASP (r²SCAN, r²SCAN+rVV10, PBEsol, RPBE), 2 runs (65 to 68 atoms): 283 to 354 s each on 32 vCPUs (AMD EPYC).", "single points of a free atom or molecule in VASP, in several spin states (r²SCAN, r²SCAN+rVV10, PBEsol, RPBE) (3 atoms): 63 s on 16 vCPUs (AMD EPYC).", "r²SCAN single point in VASP, with Bader's charges by critic2 (68 atoms): 225 s on 32 vCPUs (Intel Xeon)."]}